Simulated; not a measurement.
{"formula": "Ti3Ni4Bi2Sb2", "space_group": "I-42m", "property": "dielectric response", "method": {"name": "r²SCAN perturbation theory, at 0 K", "program": "dft", "known_error": "In our tests of r²SCAN on salts of Pb or Bi, without spin–orbit coupling, the static permittivity was typically 17% from the measured one and up to 68% (12 crystals), and the electronic permittivity was typically 26% too low where it was over 10 (6 crystals)."}, "notes": ["The indices and the reflectance, at normal incidence, hold well below the gap and above the vibrations, and the polarisability is by Clausius and Mossotti's relation. A single permittivity is a mean over directions, and the single index and the reflectance follow from the mean electronic permittivity. The principal indices are listed lowest first, and the birefringence is their spread.", "Tensors have x along a and y in the plane of a and b, and a Born tensor is that of the atom at its site's listed position, with a row for each direction of the field. An element's sites are numbered in the structure's order.", "The listed frequencies are harmonic, at Γ and transverse, with each degenerate set given once. Stability away from Γ wasn't calculated.", "The static permittivity is for a cell that keeps its shape, so it leaves out any part from a piezoelectric strain."], "caution": "Some of these results are doubtful; see the notes after them.", "structure": {"cell": {"a": 5.929, "c": 11.845}, "sites": [["Ti", "2a", 0, 0, 0], ["Ti", "4d", 0, 0.5, 0.25], ["Ni", "8i", 0.2351, 0.2351, 0.134], ["Bi", "4c", 0, 0.5, 0], ["Sb", "4e", 0, 0, 0.2635]], "relaxed_in": "r²SCAN", "starting_structure": "a calculated one from the Open Quantum Materials Database"}, "values": {"static_permittivity": 26.8, "electronic_permittivity": 21.5, "ionic_permittivity": 5.33, "refractive_index": 4.64, "principal_refractive_indices": [4.632, 4.632, 4.65], "birefringence": 0.018, "reflectance_below_the_gap": 0.416, "electronic_polarisability_Å3_per_formula_unit": 43.4, "static_permittivity_tensor": [[26.8, 0, 0], [0, 26.8, 0], [0, 0, 26.9]], "electronic_permittivity_tensor": [[21.5, 0, 0], [0, 21.5, 0], [0, 0, 21.6]], "born_charges_e": [{"site": "Ti1", "mean": 2.61, "tensor": [[2.8, 0, 0], [0, 2.8, 0], [0, 0, 2.23]]}, {"site": "Ti2", "mean": 2.59, "tensor": [[2.51, 0.51, 0], [-0.51, 2.51, 0], [0, 0, 2.77]]}, {"site": "Ni", "mean": -3.5, "tensor": [[-3.53, 0.34, -0.12], [0.34, -3.53, -0.12], [-0.58, -0.58, -3.46]]}, {"site": "Bi", "mean": 1.47, "tensor": [[1.79, 0, 0], [0, 1.37, 0], [0, 0, 1.25]]}, {"site": "Sb", "mean": 1.64, "tensor": [[1.57, -0.03, 0], [-0.03, 1.57, 0], [0, 0, 1.78]]}], "infrared_active_frequencies_cm-1": [83, 103, 116, 128, 191, 194, 195, 224, 231, 235, 250, 261, 271, 274], "permittivity_that_each_adds": [0.01, 0.0, 0.01, 0.03, 0.41, 0.1, 0.01, 0.81, 0.0, 0.28, 2.08, 0.5, 0.85, 0.23], "other_optical_frequencies_cm-1": [112, 113, 198, 225, 228, 247, 250], "highest_polar_longitudinal_frequency_cm-1": 290}, "ground_state": {"method": "r²SCAN", "program": "dft", "energy_above_hull_meV_per_atom": 0, "magnetic_order": "none"}, "notes_on_the_results": {"notes": ["The k-mesh may be coarse for the vibrations. It wasn't refined further, since a small error in their forces would change the static permittivity by under 4%.", "The least direct gap is only 0.94 eV in r²SCAN, whose gaps are usually too narrow, and spin–orbit coupling is left out, so the electronic permittivity and the figures that follow from it may be far off.", "Of the 5.33 that the ions add to the mean permittivity, 2.08 comes from the vibration at 250 cm⁻¹ (kinetic energy 65% Ti and 29% Ni), 0.85 from that at 271 cm⁻¹ (53% Ti and 39% Ni) and 0.81 from that at 224 cm⁻¹ (52% Ni and 42% Ti). The lowest vibration that adds 0.1 or more is at 191 cm⁻¹ (71% Ni and 18% Ti), and adds 0.41. The polar vibrations' mean frequency, weighted by what each adds and taken over inverse squares, is 241 cm⁻¹.", "The lowest optical vibration's kinetic energy is 82% Bi, and the highest one's 59% Ti, 21% Sb and 20% Ni.", "The remaining notes are on the crystal's structure and ground state.", "Without spin–orbit coupling, a narrow gap in r²SCAN of a compound of Sb, Te, Hg or Tl can be too wide as well as too narrow."]}, "run_times": {"this_property": ["r²SCAN DFPT Γ-point phonons, permittivity and Born charges with their ground state (11 atoms, 147 k-points, further k-points of its own for the field's response): 60 s on 16 vCPUs (AMD EPYC)."]}}